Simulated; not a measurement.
{"formula": "C4H10N8O6", "space_group": "P-1", "property": "orbital make-up of the electronic states", "method": {"name": "r²SCAN+rVV10, with Löwdin's projections of the states", "program": "our DFT code", "known_error": "In our tests on 61 crystals, our DFT code and VASP agreed within 0.05 eV on a centre and 1 point on a share nine times in ten, but another choice of orbitals often changes a share by 10 to 60% of itself, and typically moves a centre by 0.1 eV, or by 0.3 for an early metal's d and 0.7 for a metal's p."}, "notes": ["Our DFT code projects the states on free atoms' orbitals, made orthogonal by Löwdin's method, and our own script averages over energy, so counts and shares are approximate.", "A shell's centre is the mean energy of the middle 80% of its filled states, over all its element's atoms, and its marks are the means around their 10% and 90% points. Its count includes its share of the bonds, so a formally empty shell has one too.", "Energies are from the valence-band top, and states are counted down to −12 eV. A shell may have gaps between its marks, so its centre is a mean and needn't be a level. Weight in a distant band can pull a mark far out, and the centre too.", "The shares of the highest filled and the lowest empty state are means over any states that are degenerate with them. Those within 0.3 eV can differ, since a flatter band nearby can outweigh that state.", "The rest of the states lies in shells that aren't named, such as most elements' outer s, or in no orbital, as between the atoms.", "The remaining notes are on the crystal's structure and ground state.", "In a crystal of molecules, the gap in r²SCAN+rVV10 was typically 35 to 45% narrower than by G₀W₀ in our tests."], "caution": "Some of these results are doubtful; see the notes after them.", "values": {"filled_shells": {"C 2p": {"electrons_per_atom": 1.9, "centre_eV": -6.12, "lower_mark_eV": -9.5, "upper_mark_eV": -1.4}, "H 1s": {"electrons_per_atom": 0.5, "centre_eV": -8.15, "lower_mark_eV": -11.1, "upper_mark_eV": -6.2}, "O 2p": {"electrons_per_atom": 4.6, "centre_eV": -3.9, "lower_mark_eV": -8.5, "upper_mark_eV": -1.4}, "N 2p": {"electrons_per_atom": 3.3, "centre_eV": -6.03, "lower_mark_eV": -10.2, "upper_mark_eV": -1.2}}, "shares_within_0.3_eV_of_the_valence_band_top_percent": {"N 2p": 44, "O 2p": 32, "C 2p": 22, "the rest": 1}, "shares_within_0.3_eV_of_the_conduction_band_bottom_percent": {"O 2p": 58, "N 2p": 39, "the rest": 3}, "shares_of_the_highest_filled_state_percent": {"N 2p": 46, "O 2p": 32, "C 2p": 21, "the rest": 1}, "shares_of_the_lowest_empty_state_percent": {"O 2p": 58, "N 2p": 38, "the rest": 3}}, "structure": {"cell": {"a": 4.874, "b": 7.308, "c": 14.009, "alpha": 76.83, "beta": 81.82, "gamma": 82.66}, "sites": [["C", "2i", 0.064, 0.2558, 0.1367], ["C", "2i", 0.0805, 0.7417, 0.3401], ["C", "2i", 0.1068, 0.7337, 0.2365], ["C", "2i", 0.1686, 0.687, 0.4964], ["H", "2i", 0.1157, 0.6498, 0.7415], ["H", "2i", 0.1311, 0.6824, 0.9877], ["H", "2i", 0.2049, 0.1445, 0.4659], ["H", "2i", 0.2063, 0.2177, 0.2718], ["H", "2i", 0.2929, 0.1443, 0.0275], ["H", "2i", 0.2901, 0.5708, 0.8941], ["H", "2i", 0.4356, 0.0874, 0.1391], ["H", "2i", 0.4406, 0.5631, 0.3922], ["H", "2i", 0.4136, 0.9892, 0.6389], ["H", "2i", 0.4443, 0.785, 0.622], ["O", "2i", 0.0978, 0.1887, 0.9084], ["O", "2i", 0.2736, 0.6272, 0.5753], ["O", "2i", 0.2915, 0.0741, 0.7831], ["O", "2i", 0.3747, 0.631, 0.1049], ["O", "2i", 0.4465, 0.1193, 0.3674], ["O", "2i", 0.4937, 0.46, 0.7494], ["N", "2i", 0.0549, 0.2806, 0.2283], ["N", "2i", 0.0666, 0.197, 0.5187], ["N", "2i", 0.1002, 0.1731, 0.822], ["N", "2i", 0.1245, 0.1631, 0.6139], ["N", "2i", 0.1395, 0.665, 0.9176], ["N", "2i", 0.2636, 0.6493, 0.4054], ["N", "2i", 0.2762, 0.1487, 0.0996], ["N", "2i", 0.3353, 0.6323, 0.1943]], "relaxed_in": "r²SCAN+rVV10", "starting_structure": "a measured one from the Crystallography Open Database"}, "ground_state": {"method": "r²SCAN+rVV10", "program": "our DFT code", "energy_above_hull_meV_per_atom": 311, "magnetic_order": "none"}, "notes_on_the_results": {"notes": ["What a shell has below the lowest energy that is counted, as in the 2s bands of N, O and F, is left out, so its count can be short. That limit may run through a band here, so the marks and centres of H 1s and N 2p may depend on it.", "The remaining notes are on the crystal's structure and ground state.", "Its volume ends 5% smaller than in the measured structure from which it began. The calculation leaves out thermal and zero-point expansion."]}, "run_times": {"this_property": ["Our DFT code, r²SCAN+rVV10 single point with density of states (56 atoms, 60 k-points, 384-point k-mesh for the density of states): 2.0 min on 16 vCPUs (AMD EPYC)."]}}